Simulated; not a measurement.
{"formula": "CuPdO3", "space_group": "Cmmm", "property": "relaxed structure and formation energy", "method": {"name": "r²SCAN+U (U = 3 eV on Cu)", "program": "dft", "known_error": "On oxides, oxysalts and halides of mono- and divalent Cu in our tests, each left out of the fit of its elements' energies, it missed measured formation enthalpies by 0.02 eV per atom on average. Its competing phases and elements may have used any of our builds. Put on one zero, their energies agreed within 0.13 meV per atom in nine of ten, but about one magnetic run in fifty ended in another state."}, "notes": ["A learned potential took the relaxation's first steps, and DFT finished it. No distortion of lower symmetry was looked for, except any that an order of spins or orbitals brings, so the crystal may be unstable against one.", "The hull is built from a list of measured and predicted phases of these elements, in the same method. Most of those were relaxed by a learned potential and then loosely by DFT, which in a few left the potential's cell as it was.", "The energies of the metals with a U, and of O₂, F₂ and Cl₂, each have a shift that is fitted to measured formation enthalpies.", "A label such as Cu1 counts that element's sites, in the structure's order.", "The formation energy is relative to Cu's fitted energy, fcc Pd (ferromagnetic in r²SCAN, unlike the real metal; the moments lower that metal by about 10 meV per Pd atom) and O₂'s fitted energy.", "Our list of phases has no other structure of this formula, so none was compared.", "Its gap is called direct or indirect in the zone of the magnetic cell, which is twice as large as the crystal's primitive cell and folds its bands.", "In our tests on ten oxides and oxychlorides of divalent Cu, the gap in r²SCAN with a U missed measured ones by 0.4 eV on average, and was from 1.0 too narrow to 0.4 too wide.", "r²SCAN+U can choose the wrong magnetic order, or give one to a crystal that really has none.", "Where Cu is beyond divalent, the gap and the moments can be false: r²SCAN with a U gave both to LaCuO₃, whose films are paramagnetic metals (Wang et al., arXiv:2504.07369, 2025)."], "caution": "Some of these results are doubtful; see the notes after them.", "values": {"formation_energy_eV_per_atom": -0.658, "energy_above_hull_meV_per_atom": 0, "band_gap_eV": 0.24, "gap_is_direct": false, "least_direct_gap_eV": 0.63, "density_g_per_cm3": 6.83, "volume_Å3_per_atom": 10.6, "magnetic_order": "antiferromagnetic", "kind_of_order_is_decided_in_this_method": true, "net_moment_μB_per_formula_unit": 0.0, "dimensions_of_bonding": 3, "is_polar": false, "nearest_neighbours_Å": {"Cu–O": 1.87, "Pd–O": 1.98}, "neighbours": {"Cu1": "8 O (4 at 2.08 and 4 at 2.48 Å) [distorted CuO₈ cube]", "Cu2": "4 O at 1.87 Å [CuO₄ square, angles 84 to 96°]", "Pd": "6 O (4 at 1.98 and 2 at 2.05 Å) [PdO₆ octahedron, angles 79 to 101°]", "O1": "2 Pd at 2.05 Å and 2 Cu at 2.08 Å", "O2": "2 Cu at 1.87 and 2.48 Å and 2 Pd at 1.98 Å"}, "shortest_distances_of_other_pairs_Å": {"Cu–Cu": 3.06, "Pd–Pd": 3.06, "Cu–Pd": 3.39}, "lowest_mixture_of_other_formulas": [{"formula": "CuPd3O6", "space_group": "Cmmm", "share_of_atoms": 0.667, "formation_energy_eV_per_atom": -0.661, "structure_is_from": "OQMD"}, {"formula": "CuO", "space_group": "C2/c", "share_of_atoms": 0.267, "formation_energy_eV_per_atom": -0.813, "structure_is_from": "the Materials Project"}, {"formula": "O2", "share_of_atoms": 0.067}], "energy_above_that_mixture_meV_per_atom": -1}, "structure": {"cell": {"a": 7.06, "b": 9.819, "c": 3.058}, "sites": [["Cu", "2a", 0, 0, 0], ["Cu", "2b", 0.5, 0, 0], ["Pd", "4f", 0.25, 0.25, 0.5], ["O", "4j", 0, 0.143, 0.5], ["O", "8p", 0.1962, 0.3723, 0]], "relaxed_in": "r²SCAN+U (U = 3 eV on Cu)", "before_relaxation": {"source": "a calculated one from the Alexandria database", "space_group": "Cmmm", "cell": {"a": 7.103, "b": 9.908, "c": 3.137}, "sites": [["Cu", "2a", 0, 0, 0], ["Cu", "2b", 0.5, 0, 0], ["Pd", "4f", 0.25, 0.25, 0.5], ["O", "4j", 0, 0.1373, 0.5], ["O", "8p", 0.1945, 0.3739, 0]]}}, "notes_on_the_results": {"notes": ["Through its 8 O, Cu1 shares edges with 4 Cu and 8 Pd. Through its 4 O, Cu2 shares edges with 2 Cu, and corners with 8 Pd. Through its 6 O, Pd shares edges with 4 Cu and 2 Pd, and corners with 4 Cu and 2 Pd (Pd–O–Pd 118°).", "The relaxed crystal is itself among the listed phases, one from Alexandria.", "Occupations of the d shells' natural orbitals, out of 1 for each spin, with U = 3 eV on Cu: Cu1, majority 1.00 × 3, 0.99 × 2 and minority 1.00, 0.99 × 3, 0.34; Cu2, majority 0.99 × 3, 0.97, 0.96 and minority 0.99 × 3, 0.97, 0.46.", "The electrons with a U may settle in several states, and this is the lowest that a search found in this cell."]}, "run_times": {"relaxation_and_ground_state": ["The learned potential PET-MAD, first guess at the structure, which DFT may not use (10 atoms): 19 s on 4 vCPUs (AMD EPYC).", "r²SCAN+U single point, 11 runs: from 9 s (10 atoms, 288 k-points, light settings) to 17 s (10 atoms, 288 k-points, spin-polarised, light settings) on 4 vCPUs (AMD EPYC), summing to 2.4 min.", "r²SCAN+U single point, 12 runs (spin-polarised): from 7 s (10 atoms, 288 k-points, light settings) to 37 s (20 atoms, 8×8×8 k-mesh) on 16 vCPUs (AMD EPYC), summing to 3.1 min.", "r²SCAN+U search for the lowest filling of the orbitals, 2 runs (spin-polarised, light settings): 14 s (20 atoms, 16 k-points) and 45 s (10 atoms, 45 k-points) on 4 vCPUs (AMD EPYC).", "r²SCAN+U relaxation, 2 runs (spin-polarised): 14 s (10 atoms, 360 k-points, 6 steps) and 43 s (20 atoms, 8×8×8 k-mesh, 4 steps) on 16 vCPUs (AMD EPYC).", "r²SCAN+U single point with band energies, 2 runs (20 atoms, 8×8×8 k-mesh, spin-polarised): 33 s (bands at 102 k-points) and 33 s (bands at 15 k-points) on 16 vCPUs (AMD EPYC).", "Together these used 97 vCPU-minutes."]}}